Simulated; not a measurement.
{"formula": "Mo2CoB2", "space_group": "P4/mbm", "property": "relaxed structure and formation energy", "method": {"name": "r²SCAN", "program": "dft", "known_error": "On magnetic metals in our tests, it missed measured formation enthalpies by 0.08 eV per atom and volumes by 2% on average. Its competing phases and elements may have used any of our builds. Put on one zero, their energies agreed within 0.13 meV per atom in nine of ten, but about one magnetic run in fifty ended in another state."}, "notes": ["A learned potential took the relaxation's first steps, and DFT finished it. No distortion of lower symmetry was looked for, except any that an order of spins or orbitals brings, so the crystal may be unstable against one.", "The hull is built from a list of measured and predicted phases of these elements, in the same method. Most of those were relaxed by a learned potential and then loosely by DFT, which in a few left the potential's cell as it was.", "In our tests the cohesive energies of 22 transition metals missed by 0.4 eV per atom on average, and a compound carries its elements' errors in proportion.", "The states at the Fermi level are averaged over about 0.1 eV.", "The formation energy is relative to bcc Mo, ferromagnetic fcc Co (lower in r²SCAN than its usual form) and α-rhombohedral B.", "r²SCAN puts the magnetic metals Cr, Fe and Co too low in energy beside many of their compounds, so one that has been made can seem unstable, most of all where that element is among its competing phases. In our tests, the formation energies of CoSb, Co₂P, Zr₂Co, HfCo₂, FeGe, FeSi and Cr₃Si lay about 0.1 to 0.2 eV per atom above measured ones, but those of Pt's alloys with Cr or Fe (CrPt₃, FePt, FePt₃ and Fe₃Pt) lay about as far below.", "r²SCAN can give a metal moments that are too large, or that the real one lacks, and can choose the wrong order."], "caution": "Some of these results are doubtful; see the notes after them.", "values": {"formation_energy_eV_per_atom": -0.386, "energy_above_hull_meV_per_atom": 75, "cohesive_energy_eV_per_atom": 6.06, "band_gap_eV": 0.0, "states_at_fermi_level_per_eV_per_atom": 0.45, "unenhanced_sommerfeld_coefficient_mJ_per_K2_per_mol_of_atoms": 1.06, "density_g_per_cm3": 8.8, "volume_Å3_per_atom": 10.29, "magnetic_order": "ferrimagnetic", "kind_of_order_is_decided_in_this_method": true, "net_moment_μB_per_formula_unit": 0.77, "dimensions_of_bonding": 3, "is_polar": false, "nearest_neighbours_Å": {"B–B": 1.82, "Co–B": 2.29, "Mo–B": 2.31}, "neighbours": {"Mo": "6 B (2 at 2.31 and 4 at 2.33 Å), 4 Co at 2.63 Å and 7 Mo (1 at 2.86, 4 at 2.96 and 2 at 3.18 Å)", "Co": "4 B at 2.29 Å and 8 Mo at 2.63 Å", "B": "1 B at 1.82 Å, 2 Co at 2.29 Å and 6 Mo (2 at 2.31 and 4 at 2.33 Å)"}, "shortest_distances_of_other_pairs_Å": {"Co–Co": 3.18}, "lowest_mixture_of_other_formulas": [{"formula": "Mo3CoB3", "space_group": "Cmcm", "share_of_atoms": 0.7, "formation_energy_eV_per_atom": -0.485, "structure_is_from": "the Materials Project"}, {"formula": "MoCoB", "space_group": "Pnma", "share_of_atoms": 0.3, "formation_energy_eV_per_atom": -0.379, "structure_is_from": "the Materials Project"}], "energy_above_that_mixture_meV_per_atom": 67}, "structure": {"cell": {"a": 5.689, "c": 3.179}, "sites": [["Mo", "4g", 0.1779, 0.6779, 0], ["Co", "2b", 0, 0, 0.5], ["B", "4h", 0.3866, 0.8866, 0.5]], "relaxed_in": "r²SCAN", "before_relaxation": {"source": "a calculated one from the Alexandria database", "space_group": "P4/mbm", "cell": {"a": 5.697, "c": 3.208}, "sites": [["Mo", "4g", 0.1785, 0.6785, 0], ["Co", "2b", 0, 0, 0.5], ["B", "4h", 0.3861, 0.8861, 0.5]]}}, "notes_on_the_results": {"notes": ["The crystal lies 75 meV per atom above another structure of this formula, one from the Materials Project in space group Immm. That structure has a formation energy of −0.461 eV per atom and 10.1 Å³ per atom, and is listed with 5 atoms in its primitive cell. On its own mesh of k-points, that structure's gap is zero in r²SCAN. The Materials Project or the COD lists a sample in that space group.", "The relaxed crystal is itself among the listed phases, one built by analogy with a form of Mo₂FeB₂.", "A distortion to a lower symmetry shifts atoms by up to 0.05 Å, which is averaged out in the structure that is given."]}, "run_times": {"relaxation_and_ground_state": ["The learned potential PET-OMat, first guess at the structure, which DFT may not use (10 atoms): 6 s on 4 vCPUs (AMD EPYC).", "r²SCAN single point, 11 runs: from 6 s (10 atoms, 80 k-points, spin-polarised) to 54 s (20 atoms, 150 k-points, spin-polarised, light settings) on 4 vCPUs, summing to 3.1 min.", "r²SCAN single point, 10 runs (spin-polarised): from 9 s (20 atoms, 144 k-points, light settings) to 53 s (20 atoms, 8×8×8 k-mesh) on 16 vCPUs, summing to 4.3 min.", "r²SCAN relaxation, 4 runs (spin-polarised): from 9 s (10 atoms, 350 k-points, 2 steps) to 30 s (20 atoms, 192 k-points, 6 steps) on 16 vCPUs, summing to 79 s.", "r²SCAN relaxation (10 atoms, 350 k-points, 6 steps): 14 s on 4 vCPUs (Intel Xeon).", "r²SCAN single point, 2 runs (20 atoms, spin-polarised): 30 s (150 k-points, light settings) and 2.1 min (8×8×8 k-mesh) on 4 vCPUs (Intel Xeon).", "r²SCAN single point (20 atoms, 192 k-points, spin-polarised): 6.7 min on 16 vCPUs (Intel Xeon).", "r²SCAN relaxation (20 atoms, 192 k-points, spin-polarised, 7 steps): 4.4 min on 4 vCPUs (Intel Xeon).", "r²SCAN single point (20 atoms, 500 k-points, spin-polarised): 2.1 min on 4 vCPUs (Intel Xeon).", "r²SCAN single point with band energies (20 atoms, 500 k-points, bands at 195 k-points, spin-polarised): 99 s on 16 vCPUs (Intel Xeon).", "Together these used 4.6 vCPU-hours."]}}